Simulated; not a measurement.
{"formula": "Nb4Ni2C", "space_group": "Fd-3m", "property": "electron–phonon coupling and superconductivity", "method": {"name": "An attempt at harmonic phonons and their coupling to the electrons by linear response in r²SCAN, without spin–orbit coupling, and then at the isotropic Eliashberg equations, with an assumed μ* of 0.13, the conventional value (arXiv:cond-mat/9604124), which we take at the phonons' root mean square energy", "program": "dft"}, "notes": ["The DFT code relaxed the crystal again in r²SCAN, where its volume is the same. Linear response gave its harmonic phonons and their coupling to the electrons, on a mesh that stands for a supercell 12 Å wide. The electrons' smearing of 0.4 eV, with which the phonons were calculated, can hide a weak charge-density wave. For the sums over the Fermi surface, the phonons and their coupling were interpolated onto a much denser mesh.", "Spin fluctuations are left out, and if they are strong here they would lower the transition, or remove it.", "In our test, V and two compounds of Ni got three to five times their measured transitions, and other crystals that are rich in V, Cr or Ni may too."], "caution": "Some of these results are doubtful; see the notes after them.", "structure": {"origin_choice": 2, "cell": {"a": 11.66}, "sites": [["Nb", "16c", 0, 0, 0], ["Nb", "48f", 0.4414, 0.125, 0.125], ["Ni", "32e", 0.2038, 0.2038, 0.2038], ["C", "16d", 0.5, 0.5, 0.5]], "relaxed_in": "r²SCAN", "starting_structure": "a calculated one from the Materials Project"}, "values": {"electron_phonon_coupling_lambda": null, "superconducting_temperature_K": null}, "ground_state": {"method": "r²SCAN", "program": "dft", "energy_above_hull_meV_per_atom": 0, "magnetic_order": "none"}, "notes_on_the_results": {"notes": ["No value is given. Its Fermi surface has features that are too fine for the mesh. There were 2 runs, in which the phonons' mesh, the k-points and the Fermi surface's mesh stood for supercells of the following widths. At 12, 35 and 93 Å, the Fermi surface wasn't well resolved, and λ was 1.05. At 12, 35 and 140 Å, the same happened. No larger mesh was tried, by our limits on a calculation's memory and time.", "The run's numbers follow all the same. They may be far off.", "Coupling: λ = 1.05, with 1.13 states per eV per atom at r²SCAN's Fermi level. The density of states is averaged over much less than 0.1 eV, and a mean over that range differs from it. The phonons that couple have a logarithmic mean of 16.9 meV and a root mean square of 23.9 meV, so λ⟨ω²⟩ = 602 meV². That product goes inversely as the mass of the atoms that move, so it weighs light atoms most, and compares the strength of scattering only between crystals of like masses. The highest phonon is 81.9 meV.", "Phonons under 16.1 meV give half of λ. By wavevector, the 44% of the zone that couples most strongly gives half. The three lowest of the 84 branches give 13%. By the atoms that move, Nb gives 0.70, Ni gives 0.30 and C gives 0.05.", "Transition: the isotropic Eliashberg equations give 12.5 K with an assumed repulsion of μ* = 0.13 at the phonons' root mean square energy, 14.8 K with 0.10 and 10.4 K with 0.16. McMillan's formula gives 12.8 K, and Allen and Dynes's 13.6 K.", "The anisotropic equations, which let the gap vary over the Fermi surface as it can in a clean crystal, and follow the density of states away from the Fermi level, give 13.1 K. At a quarter of that temperature, the middle 90% of the states at the Fermi level have gaps of 1.98 to 2.50 meV, a spread of 23% of their mean.", "The coupling makes the electrons 1 + λ = 2.05 times as heavy, and with that their heat capacity over the temperature is γ = 38.14 mJ/(mol K²) per formula unit. The bands alone give a plasma energy of E = 1.5 eV and a Fermi speed of v = 0.11 × 10⁶ m/s, in the mean over directions. Without defects, the London penetration depth is then ħc√(1 + λ)/E = 186 nm. Mitrović's fit gives a superconducting gap of Δ = 2.1 meV for the isotropic transition, and so a coherence length of ħv/(πΔ(1 + λ)) = 5.11 nm.", "With an eighth of the points on the mesh for the Fermi surface, λ comes out within 1%, and the transition within 0.1 K. The density of states on the mesh for the Fermi surface is 16% above the converged one, so λ is probably about as much too high. The figure that is given for the states at the Fermi level is the converged one, and not the mesh's. These numbers are from the run at 12, 35 and 140 Å. At q = (0.5, 0.5, 0.5) in the reciprocal axes of the cell that is given, where a distortion would double the primitive cell, the phonons are merely interpolated, so an instability there could be missed."], "on_the_method": {"known_error": "In our tests on 39 superconductors it gave 0.3 to 5.5 times the measured transition temperature, and typically 1.3 times, on 20 its λ was typically 1.5 times the value inferred from experiment, and a few metals that hardly superconduct, or don't, got transitions of up to 12 K. Those runs had passed the checks that this one failed."}}, "run_times": {"this_property": ["r²SCAN single point, 2 runs (28 atoms): 11 s (3×3×3 k-mesh) and 33 s (6×6×6 k-mesh) on 4 vCPUs (AMD EPYC).", "r²SCAN relaxation (28 atoms, 5×5×5 k-mesh, 2 steps): 9 s on 16 vCPUs (AMD EPYC).", "r²SCAN DFPT electron–phonon coupling with its ground state, Boltzmann resistivity and Eliashberg equations, 2 runs (28 atoms, 108 k-points, 4-point q-mesh): 2.1 h (2,048-point fine k- and q-mesh) and 2.2 h (6,912-point fine k- and q-mesh) on 60 vCPUs (Intel Xeon).", "Together these used 257 vCPU-hours."]}}